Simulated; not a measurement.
{"material": "amorphous Ti₀.₇Al₀.₃O₁.₈₅ on 4H-SiC", "family": "amorphous insulators on GaN and silicon carbide", "design": {"channel": "4H-SiC", "host": "Ti", "guest": "Al", "share": 0.3, "nitrogen": 0}, "what": "one periodic stack of amorphous Ti₀.₇Al₀.₃O₁.₈₅ and 4H-SiC(0001), with two interfaces", "formula": "Al10Ti24C120H24O75Si120", "method": "Quenched from the melt with the learned potential PET-MAD, and partly relaxed in r²SCAN with the channel's inner planes held. The barriers use this stack's line-up, HSE06 edges for the channel, and dielectric-dependent PBE0 edges for the vibrating glass. The channel is two mirrored halves, whose backs are capped with hydrogen and face each other across a gap.", "check_against_measurements": {"summary": "Barriers for holes were compared with 18 photoemission values from three groups, mostly of simple oxides on GaN. A change of insulator within one group's values was 0.63 eV off, against 1.03 eV for predicting no change, but among the metal oxides alone it was hardly better than predicting no change. Barriers for electrons failed the same check (1.6 eV off, no better than no change), and oxynitrides, the interface's own dipole and the other properties are unchecked.", "properties": {"barrier for holes": {"bar": "missed, with an error in a change of 0.63 eV, where 0.5 was allowed and predicting no change gives 1.03", "least_change_taken_as_resolved": "0.65 eV"}}, "failed": {"barrier for electrons": "an error in a change of 1.63 eV, against a bar of 0.50 and 1.60 for predicting no change"}}, "known_limit": "Against 12 measured cases on GaN and SiC, ten of this method's conduction edges were within about 0.8 eV, as often high as low. MgO's was about 3 eV too low, and that of an oxide of Al and Ti 1.5 eV too high. So a change in the barrier for electrons between insulators was no better than predicting none.", "caveats": ["By our own rule, a cell is partly crystallised if its cations' strongest Bragg peak is over half a perfect crystal's. Glassy ones have 0.15 to 0.4 of it, and some lie between.", "The hybrid's gaps of these glasses can miss those of real films by about 2 eV either way. Silica's is 9.9 eV against a measured 8.9 (Afanas'ev and Stesmans, 2000), and MgO's barriers on GaN are 2.3 eV for holes and 0.1 for electrons, against a measured 1.2 and 2.8 (Supardan and colleagues, 2019)."], "why_null": "On GaN, this method put the conduction edge about 3 eV too low for MgO, and 1.5 eV too high for an oxide of Al and Ti, so it gives no barrier for electrons for insulators like those.", "quench_ps": 13.8, "partly_crystallised": false, "strongest_bragg_peak_of_the_cations": 0.287, "barriers_ev": {"electrons": null, "holes": 2.564}, "r2scan_gap_at_one_k_point_ev": 1.016, "largest_force_left_ev_angstrom": 0.057, "structure_from_learned_potential": {"lattice_angstrom": [[9.228, 5.328, 0.0], [-9.228, 5.328, 0.0], [0.0, 0.0, 42.906]], "sites_fractional": [["Si", 0.9984, 0.5057, 0.6402], ["Si", 0.1674, 0.8418, 0.6398], ["Si", 0.9902, 0.9969, 0.6414], ["Si", 0.1643, 0.3341, 0.6384], ["Si", 0.3329, 0.6716, 0.6384], ["Si", 0.333, 0.1705, 0.638], ["Si", 0.4946, 0.5019, 0.6375], ["Si", 0.6629, 0.8406, 0.6388], ["Si", 0.4953, 0.0017, 0.6379], ["Si", 0.6642, 0.3356, 0.6379], ["Si", 0.8301, 0.6692, 0.6392], ["Si", 0.8302, 0.169, 0.6365], ["C", 0.1656, 0.6724, 0.6253], ["C", 0.3316, 0.0046, 0.6234], ["C", 0.1613, 0.1643, 0.6252], ["C", 0.329, 0.5026, 0.6236], ["C", 0.4975, 0.8368, 0.6231], ["C", 0.4983, 0.3367, 0.6234], ["C", 0.6635, 0.6707, 0.6252], ["C", 0.8312, 0.0016, 0.6235], ["C", 0.6627, 0.1686, 0.6235], ["C", 0.8312, 0.503, 0.6245], ["C", 0.9977, 0.8354, 0.6252], ["C", 0.9995, 0.3385, 0.6246], ["Si", 0.1664, 0.6679, 0.5807], ["Si", 0.3328, 0.0006, 0.5798], ["Si", 0.165, 0.1654, 0.5806], ["Si", 0.3324, 0.5004, 0.5799], ["Si", 0.4998, 0.834, 0.5797], ["Si", 0.4997, 0.3337, 0.5797], ["Si", 0.6663, 0.6676, 0.5805], ["Si", 0.8333, 0.9998, 0.58], ["Si", 0.6656, 0.1667, 0.5798], ["Si", 0.8332, 0.5007, 0.5803], ["Si", 0.9998, 0.834, 0.5807], ["Si", 0.0004, 0.3347, 0.5803], ["C", 0.1667, 0.5, 0.5655], ["C", 0.3333, 0.8333, 0.5655], ["C", 0.1667, 1.0, 0.5655], ["C", 0.3333, 0.3333, 0.5655], ["C", 0.5, 0.6667, 0.5655], ["C", 0.5, 0.1667, 0.5655], ["C", 0.6667, 0.5, 0.5655], ["C", 0.8333, 0.8333, 0.5655], ["C", 0.6667, 1.0, 0.5655], ["C", 0.8333, 0.3333, 0.5655], ["C", 0.0, 0.6667, 0.5655], ["C", 0.0, 0.1667, 0.5655], ["Si", 0.1667, 0.5, 0.5213], ["Si", 0.3333, 0.8333, 0.5213], ["Si", 0.1667, 1.0, 0.5213], ["Si", 0.3333, 0.3333, 0.5213], ["Si", 0.5, 0.6667, 0.5213], ["Si", 0.5, 0.1667, 0.5213], ["Si", 0.6667, 0.5, 0.5213], ["Si", 0.8333, 0.8333, 0.5213], ["Si", 0.6667, 1.0, 0.5213], ["Si", 0.8333, 0.3333, 0.5213], ["Si", 0.0, 0.6667, 0.5213], ["Si", 0.0, 0.1667, 0.5213], ["C", 0.1667, 0.6667, 0.5066], ["C", 0.3333, 0.0, 0.5066], ["C", 0.1667, 0.1667, 0.5066], ["C", 0.3333, 0.5, 0.5066], ["C", 0.5, 0.8333, 0.5066], ["C", 0.5, 0.3333, 0.5066], ["C", 0.6667, 0.6667, 0.5066], ["C", 0.8333, 0.0, 0.5066], ["C", 0.6667, 0.1667, 0.5066], ["C", 0.8333, 0.5, 0.5066], ["C", 0.0, 0.8333, 0.5066], ["C", 0.0, 0.3333, 0.5066], ["Si", 0.1667, 0.6667, 0.4626], ["Si", 0.3333, 0.0, 0.4626], ["Si", 0.1667, 0.1667, 0.4626], ["Si", 0.3333, 0.5, 0.4626], ["Si", 0.5, 0.8333, 0.4626], ["Si", 0.5, 0.3333, 0.4626], ["Si", 0.6667, 0.6667, 0.4626], ["Si", 0.8333, 0.0, 0.4626], ["Si", 0.6667, 0.1667, 0.4626], ["Si", 0.8333, 0.5, 0.4626], ["Si", 0.0, 0.8333, 0.4626], ["Si", 0.0, 0.3333, 0.4626], ["C", 1.0, 0.5, 0.4481], ["C", 0.1667, 0.8333, 0.4481], ["C", 0.0, 0.0, 0.4481], ["C", 0.1667, 0.3333, 0.4481], ["C", 0.3333, 0.6667, 0.4481], ["C", 0.3333, 0.1667, 0.4481], ["C", 0.5, 0.5, 0.4481], ["C", 0.6667, 0.8333, 0.4481], ["C", 0.5, 1.0, 0.4481], ["C", 0.6667, 0.3333, 0.4481], ["C", 0.8333, 0.6667, 0.4481], ["C", 0.8333, 0.1667, 0.4481], ["Si", 1.0, 0.5, 0.404], ["Si", 0.1667, 0.8333, 0.404], ["Si", 0.0, 0.0, 0.404], ["Si", 0.1667, 0.3333, 0.404], ["Si", 0.3333, 0.6667, 0.404], ["Si", 0.3333, 0.1667, 0.404], ["Si", 0.5, 0.5, 0.404], ["Si", 0.6667, 0.8333, 0.404], ["Si", 0.5, 1.0, 0.404], ["Si", 0.6667, 0.3333, 0.404], ["Si", 0.8333, 0.6667, 0.404], ["Si", 0.8333, 0.1667, 0.404], ["C", 0.1667, 0.6667, 0.3893], ["C", 0.3333, 0.0, 0.3893], ["C", 0.1667, 0.1667, 0.3893], ["C", 0.3333, 0.5, 0.3893], ["C", 0.5, 0.8333, 0.3893], ["C", 0.5, 0.3333, 0.3893], ["C", 0.6667, 0.6667, 0.3893], ["C", 0.8333, 0.0, 0.3893], ["C", 0.6667, 0.1667, 0.3893], ["C", 0.8333, 0.5, 0.3893], ["C", 0.0, 0.8333, 0.3893], ["C", 0.0, 0.3333, 0.3893], ["H", 0.1667, 0.6667, 0.3643], ["H", 0.3333, 0.0, 0.3643], ["H", 0.1667, 0.1667, 0.3643], ["H", 0.3333, 0.5, 0.3643], ["H", 0.5, 0.8333, 0.3643], ["H", 0.5, 0.3333, 0.3643], ["H", 0.6667, 0.6667, 0.3643], ["H", 0.8333, 0.0, 0.3643], ["H", 0.6667, 0.1667, 0.3643], ["H", 0.8333, 0.5, 0.3643], ["H", 0.0, 0.8333, 0.3643], ["H", 0.0, 0.3333, 0.3643], ["Si", 0.0011, 0.5057, 0.9985], ["Si", 0.1696, 0.8376, 0.0001], ["Si", 0.0026, 0.0013, 0.9999], ["Si", 0.1656, 0.3346, 0.9977], ["Si", 0.3334, 0.6688, 0.9987], ["Si", 0.3386, 0.1708, 0.9982], ["Si", 0.5045, 0.497, 0.9977], ["Si", 0.6681, 0.8317, 0.001], ["Si", 0.501, 0.9968, 0.0015], ["Si", 0.6682, 0.3323, 0.9994], ["Si", 0.8322, 0.6646, 0.0008], ["Si", 0.8316, 0.1609, 0.9989], ["C", 0.1684, 0.6688, 0.0147], ["C", 0.3357, 0.0027, 0.0145], ["C", 0.17, 0.1702, 0.0137], ["C", 0.3349, 0.5006, 0.0117], ["C", 0.5002, 0.83, 0.0153], ["C", 0.5026, 0.3339, 0.015], ["C", 0.666, 0.6646, 0.0146], ["C", 0.8343, 0.9987, 0.0153], ["C", 0.6684, 0.1649, 0.0141], ["C", 0.8345, 0.4995, 0.0147], ["C", 0.0008, 0.8334, 0.0143], ["C", 0.9984, 0.334, 0.0128], ["Si", 0.167, 0.6669, 0.0584], ["Si", 0.3337, 0.0009, 0.0585], ["Si", 0.1677, 0.1679, 0.0579], ["Si", 0.3336, 0.4998, 0.0574], ["Si", 0.4996, 0.8322, 0.0589], ["Si", 0.5002, 0.3335, 0.0583], ["Si", 0.6662, 0.6658, 0.0585], ["Si", 0.8336, 0.0, 0.0588], ["Si", 0.6673, 0.1666, 0.0584], ["Si", 0.8336, 0.4998, 0.0585], ["Si", 0.0002, 0.8334, 0.0585], ["Si", 0.9996, 0.3334, 0.0577], ["C", 0.1667, 0.5, 0.0732], ["C", 0.3333, 0.8333, 0.0732], ["C", 0.1667, 1.0, 0.0732], ["C", 0.3333, 0.3333, 0.0732], ["C", 0.5, 0.6667, 0.0732], ["C", 0.5, 0.1667, 0.0732], ["C", 0.6667, 0.5, 0.0732], ["C", 0.8333, 0.8333, 0.0732], ["C", 0.6667, 1.0, 0.0732], ["C", 0.8333, 0.3333, 0.0732], ["C", 0.0, 0.6667, 0.0732], ["C", 0.0, 0.1667, 0.0732], ["Si", 0.1667, 0.5, 0.1174], ["Si", 0.3333, 0.8333, 0.1174], ["Si", 0.1667, 1.0, 0.1174], ["Si", 0.3333, 0.3333, 0.1174], ["Si", 0.5, 0.6667, 0.1174], ["Si", 0.5, 0.1667, 0.1174], ["Si", 0.6667, 0.5, 0.1174], ["Si", 0.8333, 0.8333, 0.1174], ["Si", 0.6667, 1.0, 0.1174], ["Si", 0.8333, 0.3333, 0.1174], ["Si", 0.0, 0.6667, 0.1174], ["Si", 0.0, 0.1667, 0.1174], ["C", 0.1667, 0.6667, 0.1321], ["C", 0.3333, 0.0, 0.1321], ["C", 0.1667, 0.1667, 0.1321], ["C", 0.3333, 0.5, 0.1321], ["C", 0.5, 0.8333, 0.1321], ["C", 0.5, 0.3333, 0.1321], ["C", 0.6667, 0.6667, 0.1321], ["C", 0.8333, 0.0, 0.1321], ["C", 0.6667, 0.1667, 0.1321], ["C", 0.8333, 0.5, 0.1321], ["C", 0.0, 0.8333, 0.1321], ["C", 0.0, 0.3333, 0.1321], ["Si", 0.1667, 0.6667, 0.1761], ["Si", 0.3333, 0.0, 0.1761], ["Si", 0.1667, 0.1667, 0.1761], ["Si", 0.3333, 0.5, 0.1761], ["Si", 0.5, 0.8333, 0.1761], ["Si", 0.5, 0.3333, 0.1761], ["Si", 0.6667, 0.6667, 0.1761], ["Si", 0.8333, 0.0, 0.1761], ["Si", 0.6667, 0.1667, 0.1761], ["Si", 0.8333, 0.5, 0.1761], ["Si", 0.0, 0.8333, 0.1761], ["Si", 0.0, 0.3333, 0.1761], ["C", 1.0, 0.5, 0.1906], ["C", 0.1667, 0.8333, 0.1906], ["C", 0.0, 0.0, 0.1906], ["C", 0.1667, 0.3333, 0.1906], ["C", 0.3333, 0.6667, 0.1906], ["C", 0.3333, 0.1667, 0.1906], ["C", 0.5, 0.5, 0.1906], ["C", 0.6667, 0.8333, 0.1906], ["C", 0.5, 1.0, 0.1906], ["C", 0.6667, 0.3333, 0.1906], ["C", 0.8333, 0.6667, 0.1906], ["C", 0.8333, 0.1667, 0.1906], ["Si", 1.0, 0.5, 0.2347], ["Si", 0.1667, 0.8333, 0.2347], ["Si", 0.0, 0.0, 0.2347], ["Si", 0.1667, 0.3333, 0.2347], ["Si", 0.3333, 0.6667, 0.2347], ["Si", 0.3333, 0.1667, 0.2347], ["Si", 0.5, 0.5, 0.2347], ["Si", 0.6667, 0.8333, 0.2347], ["Si", 0.5, 1.0, 0.2347], ["Si", 0.6667, 0.3333, 0.2347], ["Si", 0.8333, 0.6667, 0.2347], ["Si", 0.8333, 0.1667, 0.2347], ["C", 0.1667, 0.6667, 0.2494], ["C", 0.3333, 0.0, 0.2494], ["C", 0.1667, 0.1667, 0.2494], ["C", 0.3333, 0.5, 0.2494], ["C", 0.5, 0.8333, 0.2494], ["C", 0.5, 0.3333, 0.2494], ["C", 0.6667, 0.6667, 0.2494], ["C", 0.8333, 0.0, 0.2494], ["C", 0.6667, 0.1667, 0.2494], ["C", 0.8333, 0.5, 0.2494], ["C", 0.0, 0.8333, 0.2494], ["C", 0.0, 0.3333, 0.2494], ["H", 0.1667, 0.6667, 0.2744], ["H", 0.3333, 0.0, 0.2744], ["H", 0.1667, 0.1667, 0.2744], ["H", 0.3333, 0.5, 0.2744], ["H", 0.5, 0.8333, 0.2744], ["H", 0.5, 0.3333, 0.2744], ["H", 0.6667, 0.6667, 0.2744], ["H", 0.8333, 0.0, 0.2744], ["H", 0.6667, 0.1667, 0.2744], ["H", 0.8333, 0.5, 0.2744], ["H", 0.0, 0.8333, 0.2744], ["H", 0.0, 0.3333, 0.2744], ["O", 0.8149, 0.4522, 0.7348], ["O", 0.984, 0.5178, 0.8495], ["O", 0.2254, 0.0741, 0.7303], ["Ti", 0.1939, 0.0982, 0.7721], ["O", 0.8961, 0.7936, 0.9151], ["O", 0.8295, 0.6767, 0.6775], ["O", 0.5293, 0.7216, 0.7316], ["O", 0.0077, 0.0154, 0.9625], ["O", 0.0621, 0.1567, 0.772], ["O", 0.0733, 0.668, 0.789], ["Ti", 0.8642, 0.6071, 0.7711], ["Ti", 0.3243, 0.0054, 0.7056], ["O", 0.6146, 0.1523, 0.7972], ["O", 0.934, 0.2186, 0.7278], ["Ti", 0.6465, 0.9684, 0.9316], ["O", 0.2609, 0.578, 0.8244], ["Al", 0.2194, 0.8493, 0.7935], ["Ti", 0.4862, 0.8285, 0.7024], ["O", 0.3451, 0.1808, 0.677], ["O", 0.8448, 0.4535, 0.7957], ["O", 0.8466, 0.9214, 0.7336], ["O", 0.1248, 0.0939, 0.824], ["Al", 0.665, 0.3494, 0.8118], ["O", 0.5314, 0.2565, 0.9028], ["Ti", 0.8201, 0.0551, 0.7066], ["Ti", 0.6794, 0.7957, 0.7574], ["O", 0.6211, 0.4589, 0.7861], ["O", 0.5508, 0.0546, 0.852], ["O", 0.9775, 0.1266, 0.9043], ["Ti", 0.1616, 0.5352, 0.9279], ["O", 0.0111, 0.5331, 0.9606], ["O", 0.2915, 0.5526, 0.8968], ["Ti", 0.9734, 0.8942, 0.8214], ["O", 0.8571, 0.9829, 0.8187], ["O", 0.3583, 0.187, 0.9606], ["Ti", 0.5201, 0.0063, 0.7622], ["O", 0.3829, 0.8294, 0.788], ["O", 0.8026, 0.7242, 0.7985], ["Ti", 0.897, 0.7915, 0.7119], ["O", 0.4721, 0.4854, 0.6754], ["Al", 0.3253, 0.8415, 0.9408], ["O", 0.498, 0.2641, 0.8362], ["Ti", 0.3338, 0.3416, 0.6989], ["O", 0.0768, 0.8988, 0.7836], ["Ti", 0.5253, 0.4033, 0.8743], ["O", 0.1817, 0.8746, 0.6779], ["Ti", 0.6804, 0.0092, 0.824], ["O", 0.3641, 0.8803, 0.7287], ["O", 0.8239, 0.1637, 0.6738], ["Ti", 0.4488, 0.4435, 0.7643], ["O", 0.4867, 0.5297, 0.8441], ["O", 0.3399, 0.2914, 0.7855], ["Al", 0.0027, 0.1578, 0.9443], ["O", 0.5216, 0.4887, 0.9597], ["O", 0.3537, 0.0387, 0.781], ["Ti", 0.9791, 0.6837, 0.9322], ["O", 0.1024, 0.5099, 0.7388], ["O", 0.2545, 0.9168, 0.8328], ["O", 0.4742, 0.9896, 0.6759], ["O", 0.5063, 0.3908, 0.7274], ["O", 0.3386, 0.3352, 0.8818], ["Ti", 0.4246, 0.0747, 0.825], ["Al", 0.6344, 0.5903, 0.8172], ["Ti", 0.7155, 0.7155, 0.9283], ["O", 0.8279, 0.6605, 0.9626], ["O", 0.714, 0.5022, 0.8435], ["O", 0.1688, 0.7066, 0.9163], ["O", 0.5206, 0.633, 0.7878], ["O", 0.9986, 0.5171, 0.6776], ["O", 0.0093, 0.3921, 0.9078], ["O", 0.3521, 0.6881, 0.6764], ["Al", 0.4286, 0.7143, 0.8099], ["O", 0.1428, 0.3311, 0.9589], ["Al", 0.5553, 0.1066, 0.8918], ["O", 0.4959, 0.9714, 0.9638], ["Al", 0.5177, 0.3251, 0.9426], ["O", 0.7276, 0.134, 0.9031], ["O", 0.1813, 0.3273, 0.6765], ["Ti", 0.084, 0.3424, 0.7509], ["O", 0.6678, 0.846, 0.9078], ["O", 0.2796, 0.3971, 0.7368], ["O", 0.9522, 0.7771, 0.8519], ["O", 0.1018, 0.3147, 0.8526], ["Al", 0.9934, 0.5513, 0.7165], ["Ti", 0.6378, 0.3326, 0.7174], ["O", 0.6547, 0.8606, 0.6768], ["O", 0.5698, 0.8264, 0.8355], ["Ti", 0.9233, 0.233, 0.8839], ["Ti", 0.2927, 0.4618, 0.8624], ["O", 0.6203, 0.55, 0.9027], ["O", 0.9583, 0.9763, 0.6796], ["O", 0.6607, 0.3348, 0.676], ["O", 0.8409, 0.1771, 0.8417], ["O", 0.7522, 0.6675, 0.7413], ["O", 0.6681, 0.8294, 0.9627], ["O", 0.8839, 0.5573, 0.9034], ["O", 0.0304, 0.3475, 0.7934], ["O", 0.0025, 0.7165, 0.7305], ["Ti", 0.0581, 0.5173, 0.8136], ["Ti", 0.0147, 0.1823, 0.8181], ["O", 0.4609, 0.937, 0.9109], ["O", 0.1788, 0.8465, 0.9619], ["O", 0.5239, 0.1503, 0.731], ["O", 0.6633, 0.3275, 0.9619], ["O", 0.8307, 0.1354, 0.9603], ["Al", 0.8855, 0.5973, 0.8639], ["O", 0.3225, 0.6787, 0.9599], ["O", 0.6531, 0.9431, 0.7801], ["O", 0.6421, 0.0002, 0.7252]]}, "structure_after_r2scan": {"lattice_angstrom": [[9.228, 5.328, 0.0], [-9.228, 5.328, 0.0], [0.0, 0.0, 42.906]], "sites_fractional": [["Si", 0.9986, 0.5014, 0.6406], ["Si", 0.1665, 0.8369, 0.6395], ["Si", 0.9921, 0.9995, 0.6398], ["Si", 0.1659, 0.3319, 0.6385], ["Si", 0.3321, 0.6668, 0.6377], ["Si", 0.3329, 0.1667, 0.6379], ["Si", 0.4958, 0.4989, 0.6376], ["Si", 0.6632, 0.8362, 0.638], ["Si", 0.4959, 0.9977, 0.6379], ["Si", 0.6645, 0.3324, 0.6378], ["Si", 0.8306, 0.6663, 0.6394], ["Si", 0.8287, 0.1657, 0.6374], ["C", 0.1647, 0.6682, 0.6251], ["C", 0.3316, 0.0008, 0.6237], ["C", 0.1634, 0.1638, 0.6246], ["C", 0.3302, 0.4995, 0.6235], ["C", 0.4975, 0.8332, 0.6229], ["C", 0.4986, 0.3337, 0.6235], ["C", 0.6644, 0.6674, 0.6251], ["C", 0.83, 1.0, 0.623], ["C", 0.6626, 0.1656, 0.6236], ["C", 0.8321, 0.5006, 0.6248], ["C", 0.9977, 0.834, 0.6255], ["C", 0.9991, 0.3344, 0.6252], ["Si", 0.1661, 0.667, 0.5805], ["Si", 0.3329, 0.0001, 0.5798], ["Si", 0.1657, 0.1656, 0.5803], ["Si", 0.3326, 0.4998, 0.5798], ["Si", 0.4998, 0.8335, 0.5796], ["Si", 0.4997, 0.3332, 0.5798], ["Si", 0.6663, 0.6668, 0.5803], ["Si", 0.8328, 0.9998, 0.5797], ["Si", 0.6656, 0.1661, 0.5798], ["Si", 0.8334, 0.5003, 0.5804], ["Si", 0.9997, 0.8335, 0.5807], ["Si", 0.0002, 0.3338, 0.5805], ["C", 0.1667, 0.5, 0.5655], ["C", 0.3333, 0.8333, 0.5655], ["C", 0.1667, 1.0, 0.5655], ["C", 0.3333, 0.3333, 0.5655], ["C", 0.5, 0.6667, 0.5655], ["C", 0.5, 0.1667, 0.5655], ["C", 0.6667, 0.5, 0.5655], ["C", 0.8333, 0.8333, 0.5655], ["C", 0.6667, 1.0, 0.5655], ["C", 0.8333, 0.3333, 0.5655], ["C", 0.0, 0.6667, 0.5655], ["C", 0.0, 0.1667, 0.5655], ["Si", 0.1667, 0.5, 0.5213], ["Si", 0.3333, 0.8333, 0.5213], ["Si", 0.1667, 1.0, 0.5213], ["Si", 0.3333, 0.3333, 0.5213], ["Si", 0.5, 0.6667, 0.5213], ["Si", 0.5, 0.1667, 0.5213], ["Si", 0.6667, 0.5, 0.5213], ["Si", 0.8333, 0.8333, 0.5213], ["Si", 0.6667, 1.0, 0.5213], ["Si", 0.8333, 0.3333, 0.5213], ["Si", 0.0, 0.6667, 0.5213], ["Si", 0.0, 0.1667, 0.5213], ["C", 0.1667, 0.6667, 0.5066], ["C", 0.3333, 0.0, 0.5066], ["C", 0.1667, 0.1667, 0.5066], ["C", 0.3333, 0.5, 0.5066], ["C", 0.5, 0.8333, 0.5066], ["C", 0.5, 0.3333, 0.5066], ["C", 0.6667, 0.6667, 0.5066], ["C", 0.8333, 0.0, 0.5066], ["C", 0.6667, 0.1667, 0.5066], ["C", 0.8333, 0.5, 0.5066], ["C", 0.0, 0.8333, 0.5066], ["C", 0.0, 0.3333, 0.5066], ["Si", 0.1667, 0.6667, 0.4626], ["Si", 0.3333, 0.0, 0.4626], ["Si", 0.1667, 0.1667, 0.4626], ["Si", 0.3333, 0.5, 0.4626], ["Si", 0.5, 0.8333, 0.4626], ["Si", 0.5, 0.3333, 0.4626], ["Si", 0.6667, 0.6667, 0.4626], ["Si", 0.8333, 0.0, 0.4626], ["Si", 0.6667, 0.1667, 0.4626], ["Si", 0.8333, 0.5, 0.4626], ["Si", 0.0, 0.8333, 0.4626], ["Si", 0.0, 0.3333, 0.4626], ["C", 1.0, 0.5, 0.4481], ["C", 0.1667, 0.8333, 0.4481], ["C", 0.0, 0.0, 0.4481], ["C", 0.1667, 0.3333, 0.4481], ["C", 0.3333, 0.6667, 0.4481], ["C", 0.3333, 0.1667, 0.4481], ["C", 0.5, 0.5, 0.4481], ["C", 0.6667, 0.8333, 0.4481], ["C", 0.5, 1.0, 0.4481], ["C", 0.6667, 0.3333, 0.4481], ["C", 0.8333, 0.6667, 0.4481], ["C", 0.8333, 0.1667, 0.4481], ["Si", 1.0, 0.5, 0.404], ["Si", 0.1667, 0.8333, 0.404], ["Si", 0.0, 0.0, 0.404], ["Si", 0.1667, 0.3333, 0.404], ["Si", 0.3333, 0.6667, 0.404], ["Si", 0.3333, 0.1667, 0.404], ["Si", 0.5, 0.5, 0.404], ["Si", 0.6667, 0.8333, 0.404], ["Si", 0.5, 1.0, 0.404], ["Si", 0.6667, 0.3333, 0.404], ["Si", 0.8333, 0.6667, 0.404], ["Si", 0.8333, 0.1667, 0.404], ["C", 0.1667, 0.6667, 0.3893], ["C", 0.3333, 0.0, 0.3893], ["C", 0.1667, 0.1667, 0.3893], ["C", 0.3333, 0.5, 0.3893], ["C", 0.5, 0.8333, 0.3893], ["C", 0.5, 0.3333, 0.3893], ["C", 0.6667, 0.6667, 0.3893], ["C", 0.8333, 0.0, 0.3893], ["C", 0.6667, 0.1667, 0.3893], ["C", 0.8333, 0.5, 0.3893], ["C", 0.0, 0.8333, 0.3893], ["C", 0.0, 0.3333, 0.3893], ["H", 0.1667, 0.6667, 0.3643], ["H", 0.3333, 0.0, 0.3643], ["H", 0.1667, 0.1667, 0.3643], ["H", 0.3333, 0.5, 0.3643], ["H", 0.5, 0.8333, 0.3643], ["H", 0.5, 0.3333, 0.3643], ["H", 0.6667, 0.6667, 0.3643], ["H", 0.8333, 0.0, 0.3643], ["H", 0.6667, 0.1667, 0.3643], ["H", 0.8333, 0.5, 0.3643], ["H", 0.0, 0.8333, 0.3643], ["H", 0.0, 0.3333, 0.3643], ["Si", 0.0007, 0.5024, 0.9997], ["Si", 0.1696, 0.8357, 0.9997], ["Si", 0.0036, 0.0002, 0.0005], ["Si", 0.1661, 0.3334, 0.9989], ["Si", 0.3331, 0.6659, 0.9997], ["Si", 0.3402, 0.1749, 0.9978], ["Si", 0.5063, 0.5028, 0.0007], ["Si", 0.6708, 0.8319, 0.0023], ["Si", 0.5011, 0.9953, 0.0004], ["Si", 0.6681, 0.3327, 0.9994], ["Si", 0.8342, 0.6636, 0.0021], ["Si", 0.8325, 0.1599, 0.9991], ["C", 0.1685, 0.6679, 0.0148], ["C", 0.3365, 0.0035, 0.0132], ["C", 0.1708, 0.1695, 0.0139], ["C", 0.3344, 0.4995, 0.013], ["C", 0.501, 0.8297, 0.0152], ["C", 0.5037, 0.3357, 0.0153], ["C", 0.6697, 0.6667, 0.0161], ["C", 0.8359, 0.9989, 0.0157], ["C", 0.668, 0.1643, 0.0133], ["C", 0.8346, 0.4976, 0.0152], ["C", 0.0025, 0.8329, 0.0145], ["C", 0.9989, 0.3325, 0.0133], ["Si", 0.1669, 0.6669, 0.0585], ["Si", 0.3338, 0.0011, 0.0579], ["Si", 0.1679, 0.1677, 0.0581], ["Si", 0.3331, 0.4994, 0.0581], ["Si", 0.4997, 0.8323, 0.0589], ["Si", 0.5004, 0.3335, 0.0586], ["Si", 0.6671, 0.6664, 0.0594], ["Si", 0.8338, 0.0, 0.059], ["Si", 0.667, 0.1662, 0.0581], ["Si", 0.8334, 0.4991, 0.0588], ["Si", 0.0007, 0.8334, 0.0586], ["Si", 0.9993, 0.3329, 0.058], ["C", 0.1667, 0.5, 0.0732], ["C", 0.3333, 0.8333, 0.0732], ["C", 0.1667, 1.0, 0.0732], ["C", 0.3333, 0.3333, 0.0732], ["C", 0.5, 0.6667, 0.0732], ["C", 0.5, 0.1667, 0.0732], ["C", 0.6667, 0.5, 0.0732], ["C", 0.8333, 0.8333, 0.0732], ["C", 0.6667, 1.0, 0.0732], ["C", 0.8333, 0.3333, 0.0732], ["C", 0.0, 0.6667, 0.0732], ["C", 0.0, 0.1667, 0.0732], ["Si", 0.1667, 0.5, 0.1174], ["Si", 0.3333, 0.8333, 0.1174], ["Si", 0.1667, 1.0, 0.1174], ["Si", 0.3333, 0.3333, 0.1174], ["Si", 0.5, 0.6667, 0.1174], ["Si", 0.5, 0.1667, 0.1174], ["Si", 0.6667, 0.5, 0.1174], ["Si", 0.8333, 0.8333, 0.1174], ["Si", 0.6667, 1.0, 0.1174], ["Si", 0.8333, 0.3333, 0.1174], ["Si", 0.0, 0.6667, 0.1174], ["Si", 0.0, 0.1667, 0.1174], ["C", 0.1667, 0.6667, 0.1321], ["C", 0.3333, 0.0, 0.1321], ["C", 0.1667, 0.1667, 0.1321], ["C", 0.3333, 0.5, 0.1321], ["C", 0.5, 0.8333, 0.1321], ["C", 0.5, 0.3333, 0.1321], ["C", 0.6667, 0.6667, 0.1321], ["C", 0.8333, 0.0, 0.1321], ["C", 0.6667, 0.1667, 0.1321], ["C", 0.8333, 0.5, 0.1321], ["C", 0.0, 0.8333, 0.1321], ["C", 0.0, 0.3333, 0.1321], ["Si", 0.1667, 0.6667, 0.1761], ["Si", 0.3333, 0.0, 0.1761], ["Si", 0.1667, 0.1667, 0.1761], ["Si", 0.3333, 0.5, 0.1761], ["Si", 0.5, 0.8333, 0.1761], ["Si", 0.5, 0.3333, 0.1761], ["Si", 0.6667, 0.6667, 0.1761], ["Si", 0.8333, 0.0, 0.1761], ["Si", 0.6667, 0.1667, 0.1761], ["Si", 0.8333, 0.5, 0.1761], ["Si", 0.0, 0.8333, 0.1761], ["Si", 0.0, 0.3333, 0.1761], ["C", 1.0, 0.5, 0.1906], ["C", 0.1667, 0.8333, 0.1906], ["C", 0.0, 0.0, 0.1906], ["C", 0.1667, 0.3333, 0.1906], ["C", 0.3333, 0.6667, 0.1906], ["C", 0.3333, 0.1667, 0.1906], ["C", 0.5, 0.5, 0.1906], ["C", 0.6667, 0.8333, 0.1906], ["C", 0.5, 1.0, 0.1906], ["C", 0.6667, 0.3333, 0.1906], ["C", 0.8333, 0.6667, 0.1906], ["C", 0.8333, 0.1667, 0.1906], ["Si", 1.0, 0.5, 0.2347], ["Si", 0.1667, 0.8333, 0.2347], ["Si", 0.0, 0.0, 0.2347], ["Si", 0.1667, 0.3333, 0.2347], ["Si", 0.3333, 0.6667, 0.2347], ["Si", 0.3333, 0.1667, 0.2347], ["Si", 0.5, 0.5, 0.2347], ["Si", 0.6667, 0.8333, 0.2347], ["Si", 0.5, 1.0, 0.2347], ["Si", 0.6667, 0.3333, 0.2347], ["Si", 0.8333, 0.6667, 0.2347], ["Si", 0.8333, 0.1667, 0.2347], ["C", 0.1667, 0.6667, 0.2494], ["C", 0.3333, 0.0, 0.2494], ["C", 0.1667, 0.1667, 0.2494], ["C", 0.3333, 0.5, 0.2494], ["C", 0.5, 0.8333, 0.2494], ["C", 0.5, 0.3333, 0.2494], ["C", 0.6667, 0.6667, 0.2494], ["C", 0.8333, 0.0, 0.2494], ["C", 0.6667, 0.1667, 0.2494], ["C", 0.8333, 0.5, 0.2494], ["C", 0.0, 0.8333, 0.2494], ["C", 0.0, 0.3333, 0.2494], ["H", 0.1667, 0.6667, 0.2744], ["H", 0.3333, 0.0, 0.2744], ["H", 0.1667, 0.1667, 0.2744], ["H", 0.3333, 0.5, 0.2744], ["H", 0.5, 0.8333, 0.2744], ["H", 0.5, 0.3333, 0.2744], ["H", 0.6667, 0.6667, 0.2744], ["H", 0.8333, 0.0, 0.2744], ["H", 0.6667, 0.1667, 0.2744], ["H", 0.8333, 0.5, 0.2744], ["H", 0.0, 0.8333, 0.2744], ["H", 0.0, 0.3333, 0.2744], ["O", 0.8141, 0.4204, 0.7354], ["O", 0.9812, 0.4753, 0.8515], ["O", 0.23, 0.0486, 0.7304], ["Ti", 0.2021, 0.07, 0.7714], ["O", 0.8684, 0.7531, 0.9145], ["O", 0.8292, 0.6684, 0.678], ["O", 0.51, 0.6835, 0.7292], ["O", 0.01, 0.0129, 0.9631], ["O", 0.0671, 0.1244, 0.7745], ["O", 0.0764, 0.6362, 0.7918], ["Ti", 0.8661, 0.5726, 0.7748], ["Ti", 0.3274, 0.9837, 0.7046], ["O", 0.6181, 0.1302, 0.7946], ["O", 0.9393, 0.1812, 0.7285], ["Ti", 0.6399, 0.9387, 0.9325], ["O", 0.2659, 0.5512, 0.8256], ["Al", 0.2229, 0.8172, 0.7927], ["Ti", 0.4835, 0.8069, 0.702], ["O", 0.343, 0.1725, 0.6771], ["O", 0.8479, 0.417, 0.7974], ["O", 0.8458, 0.8896, 0.7314], ["O", 0.1302, 0.0668, 0.8288], ["Al", 0.6653, 0.315, 0.8115], ["O", 0.5269, 0.2048, 0.8948], ["Ti", 0.8337, 0.0333, 0.7024], ["Ti", 0.6665, 0.7812, 0.7531], ["O", 0.6266, 0.4303, 0.7871], ["O", 0.5545, 0.0101, 0.849], ["O", 0.984, 0.1095, 0.9053], ["Ti", 0.1597, 0.512, 0.9292], ["O", 0.0069, 0.5208, 0.9613], ["O", 0.2897, 0.5187, 0.8988], ["Ti", 0.9936, 0.8654, 0.8245], ["O", 0.8663, 0.9412, 0.8204], ["O", 0.3627, 0.2071, 0.9603], ["Ti", 0.5294, 0.9878, 0.7624], ["O", 0.3916, 0.8045, 0.7896], ["O", 0.8201, 0.6792, 0.8029], ["Ti", 0.8826, 0.7461, 0.7163], ["O", 0.4785, 0.4821, 0.6758], ["Al", 0.32, 0.8222, 0.9406], ["O", 0.4958, 0.2262, 0.8338], ["Ti", 0.3392, 0.335, 0.6979], ["O", 0.0845, 0.874, 0.7845], ["Ti", 0.518, 0.351, 0.8747], ["O", 0.1813, 0.8603, 0.678], ["Ti", 0.6901, 0.9609, 0.8255], ["O", 0.3644, 0.8582, 0.7282], ["O", 0.8169, 0.1546, 0.6751], ["Ti", 0.4557, 0.4172, 0.7645], ["O", 0.4879, 0.4942, 0.8448], ["O", 0.3477, 0.2629, 0.7854], ["Al", 0.0032, 0.1542, 0.9451], ["O", 0.5288, 0.5118, 0.9625], ["O", 0.3559, 0.006, 0.7798], ["Ti", 0.9725, 0.6586, 0.9333], ["O", 0.0981, 0.4752, 0.7399], ["O", 0.2536, 0.8895, 0.8319], ["O", 0.4774, 0.9807, 0.6762], ["O", 0.5083, 0.3657, 0.7272], ["O", 0.3297, 0.2936, 0.881], ["Ti", 0.4288, 0.0391, 0.8234], ["Al", 0.6384, 0.5586, 0.8188], ["Ti", 0.6967, 0.6814, 0.9312], ["O", 0.8293, 0.6532, 0.964], ["O", 0.7116, 0.4636, 0.8459], ["O", 0.1641, 0.682, 0.9165], ["O", 0.5295, 0.6093, 0.7874], ["O", 0.0001, 0.5078, 0.6781], ["O", 0.0047, 0.3642, 0.9101], ["O", 0.3484, 0.6755, 0.6757], ["Al", 0.4331, 0.6822, 0.8104], ["O", 0.144, 0.3302, 0.9597], ["Al", 0.5541, 0.0599, 0.8885], ["O", 0.4939, 0.9621, 0.9626], ["Al", 0.5234, 0.3539, 0.9443], ["O", 0.726, 0.0952, 0.902], ["O", 0.1872, 0.3256, 0.6766], ["Ti", 0.0857, 0.3098, 0.7517], ["O", 0.6426, 0.7998, 0.9094], ["O", 0.2825, 0.3703, 0.7381], ["O", 0.9647, 0.7443, 0.855], ["O", 0.1031, 0.2917, 0.8528], ["Al", 0.9926, 0.5212, 0.7176], ["Ti", 0.6402, 0.3087, 0.717], ["O", 0.6571, 0.8513, 0.6763], ["O", 0.5776, 0.7796, 0.8369], ["Ti", 0.9265, 0.2097, 0.8843], ["Ti", 0.2972, 0.4312, 0.864], ["O", 0.5929, 0.4761, 0.9099], ["O", 0.9646, 0.9962, 0.6777], ["O", 0.6616, 0.3262, 0.6759], ["O", 0.8453, 0.1374, 0.8421], ["O", 0.7402, 0.637, 0.744], ["O", 0.6748, 0.8248, 0.9638], ["O", 0.8803, 0.5281, 0.9051], ["O", 0.0382, 0.3174, 0.7943], ["O", 0.9986, 0.6818, 0.7342], ["Ti", 0.0631, 0.4828, 0.8159], ["Ti", 0.0196, 0.1488, 0.8198], ["O", 0.4555, 0.9002, 0.9101], ["O", 0.1756, 0.8342, 0.961], ["O", 0.5353, 0.126, 0.7312], ["O", 0.6603, 0.3347, 0.9619], ["O", 0.8332, 0.1324, 0.9606], ["Al", 0.8859, 0.5605, 0.8652], ["O", 0.3203, 0.6669, 0.9607], ["O", 0.6593, 0.9141, 0.7823], ["O", 0.6458, 0.9555, 0.7285]]}, "definitions": "The barrier for holes is the channel's valence edge less the insulator's, and that for electrons is the insulator's conduction edge less the channel's. By our own rule, the glass's valence edge passes over one filled level for every 20 anions, which in oxides usually puts it 0.2 to 0.7 eV under the highest, and with nitrogen can put it further. Its conduction edge passes over up to as many empty levels that are spread over fewer than ten atoms.", "run_times": ["r²SCAN and HSE06 on the channel's crystal (8 atoms): 8 s on 16 vCPUs (Intel Xeon).", "melt, quench and vibrations of the glass with PET-MAD, 6 runs (114 atoms): 1,011 to 3,259 s each on 4 vCPUs (AMD EPYC, Intel Xeon).", "r²SCAN relaxation of the glass in the DFT code, 6 runs (114 atoms): 155 to 1,145 s each on 16 vCPUs (AMD EPYC, Intel Xeon).", "levels of the glass in the DFT code, once with HSE06 and twice with dielectric-dependent PBE0, 6 runs (114 atoms): 428 to 789 s each on 16 vCPUs (AMD EPYC, Intel Xeon).", "melt and quench of the insulator on the channel with PET-MAD, 10 runs (277 atoms): 610 to 2,053 s each on 16 vCPUs (AMD EPYC, Intel Xeon).", "r²SCAN relaxation of the stack in the DFT code, 10 runs (373 atoms): 211 to 459 s each on 16 vCPUs (AMD EPYC, Intel Xeon)."]}